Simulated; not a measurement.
{"formula": "Zr2VTe4", "space_group": "C2/m", "property": "magnetic moments under pressure", "method": {"name": "r²SCAN+rVV10, from cells of slightly less and more volume with the shape and atoms relaxed, at 0 K", "program": "dft", "known_error": "In our tests of r²SCAN on three strongly magnetic metals, the net moment's fall with pressure was within 12% of the measured one in two of them, but three times too small in YFe₂, and in 29 crystals whose d ln m/d ln V was 1 or more, another meta-GGA found no magnetic order in half, and typically differed by a factor of two in the rest."}, "notes": ["The values leave out spin–orbit coupling.", "The remaining notes are on the crystal's structure and ground state.", "r²SCAN+rVV10 can give a metal moments that are too large, or that the real one lacks, and can choose the wrong order."], "caution": "The crystal's structure or ground state is in some doubt; see the notes after the results.", "structure": {"cell": {"a": 14.985, "b": 3.921, "c": 6.991, "beta": 117.07}, "sites": [["Zr", "4i", 0.2513, 0, 0.2832], ["V", "2a", 0, 0, 0], ["Te", "4i", 0.1064, 0, 0.4444], ["Te", "4i", 0.3759, 0, 0.0442]], "relaxed_in": "r²SCAN+rVV10", "starting_structure": "a calculated one from the Alexandria database"}, "values": {"log_moment_slope_with_log_volume": 1.57, "hydrostatic_bulk_modulus_GPa": 57.3}, "ground_state": {"method": "r²SCAN+rVV10", "program": "dft", "energy_above_hull_meV_per_atom": 0, "magnetic_order": "antiferromagnetic"}, "notes_on_the_results": {"notes": ["With 2% less and more volume (steps of 0.02 in ln V), and the shape and atoms relaxed, in the same magnetic order, the pressure changes by +1.21 and −1.09 GPa, which is a bulk modulus of 57.3 GPa. Each 1% of volume changes a by 0.31%, b by 0.35% and c by 0.37%, and the angles too.", "The integral of the spin density's size, which is 0.49 μB per atom, changes by −3.06% when squeezed and by +3.22% when stretched, so d ln m/d ln V is 1.57.", "The remaining notes are on the crystal's structure and ground state.", "In its magnetic order, a distortion shifts atoms by up to 0.02 Å, which is averaged out in the structure that is given."]}, "run_times": {"this_property": ["r²SCAN+rVV10 relaxation in a fixed cell, 9 runs (14 atoms, 280 k-points, spin-polarised): from 64 s (3 steps) to 2.2 min (5 steps) on 16 vCPUs (AMD EPYC), summing to 17 min."]}}